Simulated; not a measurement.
{"fragment": "CH3CH2CH2CH3", "formula": "C4H10", "face": "NiSi(010)", "about": "Part of a network of reactions for the thermal atomic layer deposition of NiSi on itself. The slab was cut from the crystal at rev-vdW-DF2's lattice (a = 5.156, b = 3.364, c = 5.600 Å), and is 6.7 Å thick, with its lowest 40% of atoms held and Ni and Si outermost. In rev-vdW-DF2 its surface energy is 16% above that of the lowest face that was tried, (111), at chemical potentials midway between those of the film's equilibria with its two neighbouring solids. In rev-vdW-DF2's tests of this slab with Cl, CO and an adatom, a finer k-mesh than the energies' moved an energy of adsorption by up to 0.01 eV (0.9%), a wider cell (where the site was the same) by 0.05 eV (3.9%), and more held layers by 0.03 eV (2.3%), where the percentages are of those energies' mean size. Large adsorbates in the wide cell also shift the top atoms sideways, by up to 0.5 Å, which those tests don't cover. ", "method": "Plane-wave PAW DFT. rev-vdW-DF2 made the structures and vibrations, from starts that learned potentials proposed, and r²SCAN+rVV10, optB88-vdW and RPBE are single points on those structures. optB88-vdW is close kin to rev-vdW-DF2, so their agreement shows little, and RPBE has no dispersion, so it binds large fragments too weakly. A star marks what is adsorbed. Each fragment is alone in its cell on a clean face, where a film that grows is crowded and rough. Energies are electronic, with no zero-point energy unless they say so. The slab is Ni40Si40, with its lowest 32 atoms held, in a cell of 1.16 nm² by 25 Å, with a dipole correction. Its k-mesh is 2×2 shifted for structures and 3×3 shifted for energies, which are extrapolated from a Gaussian smearing of 0.2 eV. Each energy had a search for lower electronic states. rev-vdW-DF2's also tested for a magnet, and the other methods have spin only where it found one. Free molecules and solids were relaxed in rev-vdW-DF2 too, in cells and meshes of their own, and each method has one cutoff for them and the slab. Atoms count as bonded within 1.22 times the sum of their covalent radii plus 0.1 Å, and hollows of different stacking aren't told apart. Wavenumbers are with the slab held still, so by the reduced mass the stretch of a bond to one of its atoms is too low, by up to about half where that atom is much the lighter.", "search": "The learned potential PET-MAD relaxed 112 starts, which were made by docking it at random sites. It then tried 64 changes to the lowest. Another learned potential relaxed 144 more starts. DFT relaxed 5 of the proposed structures.", "known_errors": ["Against 9 binding energies of H, O and small molecules on Ru, Rh and Ir, derived from measurements, the mean absolute error was 0.33 eV (29% of the mean size) in rev-vdW-DF2, 0.49 (43%) in r²SCAN+rVV10, 0.33 (29%) in optB88-vdW and 0.29 (25%) in RPBE. In rev-vdW-DF2, all of them were too strong. RPBE's error is mostly that of NH₃ and two alkanes, which it binds too weakly or not at all. In rev-vdW-DF2, 7 differences between them of over 0.2 eV (0.61 on average) were 25% off, and 100% had the right sign. So rev-vdW-DF2 missed our pass mark (0.2 eV and 25%, with differences under 50% off and 85% right in sign). Trends between faces are barely tested. No measured case had a halogen, a precursor or a large ligand, or was on Mo or a compound.", "A random 75 early fragments were searched again, about three times as hard and from another seed. In rev-vdW-DF2 that found a state over 0.1 eV lower (3% of a mean formation energy) in 6 of them, by at most 0.8 eV. The larger ones among them had had about 50 to 65 starts on PET-MAD, where later ones have 112."], "adsorption_energy_eV": {"reaction": "CH3CH2CH2CH3(g) → CH3CH2CH2CH3*", "rev-vdW-DF2": -0.4, "r²SCAN+rVV10": -0.44, "optB88-vdW": -0.49, "RPBE": 0.26, "range": "0.75 eV, 189% of their mean size (0.09 eV without RPBE)", "signs": "differ, but only by RPBE's"}, "formation_energy_eV": {"reaction": "4 CH4(g) → CH3CH2CH2CH3* + 3 H2(g)", "rev-vdW-DF2": 1.56, "r²SCAN+rVV10": 1.77, "optB88-vdW": 1.47, "RPBE": 2.65, "range": "1.18 eV, 63% of their mean size (0.30 eV without RPBE)", "signs": "agree"}, "desorption": {"about": "Whole, by detailed balance with an ideal gas, assuming that every collision sticks with no barrier, on 15 sites a nm². It may react sooner. The adsorbate's atoms vibrate harmonically on a rigid slab, with imaginary modes and those under 50 cm⁻¹ raised to that, which understates the entropy of what is loosely bound.", "°C": [200, 300, 400], "rev-vdW-DF2_zero_point_change_on_adsorbing_eV": -0.01, "free_energy_of_adsorption_at_10_Pa_eV": {"rev-vdW-DF2": [0.71, 0.94, 1.16], "r²SCAN+rVV10": [0.67, 0.89, 1.11], "optB88-vdW": [0.62, 0.85, 1.07]}, "log10_rate_constant_per_s": {"rev-vdW-DF2": [11.6, 12.2, 12.6], "r²SCAN+rVV10": [11.1, 11.8, 12.3], "optB88-vdW": [10.7, 11.4, 11.9], "range": [0.9, 0.8, 0.7]}, "unbound_at_this_structure_or_too_weakly_bound_for_a_rate_in": ["RPBE"]}, "in_rev-vdW-DF2": {"bonded": "no bond to the slab", "bonds_to_the_slab_Å": "none, and the nearest contact is 2.21 Å", "own_bonds_Å": {"C1–C5": 1.52, "C5–C8": 1.52, "C8–C11": 1.52}, "bader_charge_e": -0.04, "bader_charges_e": {"C1": 0.02, "C5": 0.05, "C8": 0.06, "C11": 0.02}, "work_function_eV": {"clean": 5.01, "with_it": 4.73}, "largest_move_of_a_slab_atom_Å": 0.03, "wavenumbers_cm-1": "23 33 41 59 70 116 150 224 261 264 421 695 775 824 922 949 1002 1048 1133 1152 1225 1262 1275 1336 1352 1359 1392 1420 1430 1437 1441 1445 2714 2868 2890 2923 2928 2938 2965 2981 2996 3006", "structure_Å": "C1 0.00 0.00 3.47; H2 -0.01 1.04 3.12; H3 -0.82 -0.54 2.96; H4 -0.23 0.00 4.55; C5 1.34 -0.67 3.21; H6 2.16 -0.10 3.69; H7 1.57 -0.61 2.11; C8 1.40 -2.13 3.64; H9 1.13 -2.20 4.71; H10 0.62 -2.69 3.09; C11 2.76 -2.77 3.39; H12 2.78 -3.83 3.71; H13 3.56 -2.24 3.93; H14 3.02 -2.75 2.32"}, "run_times": ["a search for a fragment's poses with the learned potential PET-MAD (94 atoms): 794 s on 16 vCPUs (AMD EPYC).", "relaxations with a learned potential, and not DFT (94 atoms): 23 s on one shared H100.", "rev-vdW-DF2 relaxation of a slab, 6 runs (80 to 94 atoms): 40 to 654 s each on 16 vCPUs (AMD EPYC, Intel Xeon).", "rev-vdW-DF2 single point on a slab, with a search for lower electronic states, 3 runs (80 to 94 atoms): 38 to 545 s each on 16 vCPUs (AMD EPYC, Intel Xeon).", "r²SCAN+rVV10 single point on a slab, with a search for lower electronic states, 2 runs (80 to 94 atoms): 250 to 477 s each on 16 vCPUs (AMD EPYC, Intel Xeon).", "optB88-vdW single point on a slab, with a search for lower electronic states, 2 runs (80 to 94 atoms): 35 to 66 s each on 16 vCPUs (AMD EPYC, Intel Xeon).", "RPBE single point on a slab, with a search for lower electronic states, 2 runs (80 to 94 atoms): 28 to 91 s each on 16 vCPUs (AMD EPYC, Intel Xeon).", "rev-vdW-DF2 force constants of an adsorbate by finite differences in the DFT code, 3 runs (94 atoms): 430 to 783 s each on 16 vCPUs (AMD EPYC)."]}